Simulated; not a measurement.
{"formula": "BaZnSi", "space_group": "P6_3/mmc", "property": "Seebeck coefficient against doping and temperature", "of": {"carriers": "electrons"}, "method": {"name": "Boltzmann equation at a constant relaxation time, on HSE06's bands with spin–orbit coupling, as our own script fitted them to its levels and r²SCAN's", "program": "The DFT code and BoltzTraP2 26.3.1", "known_error": "In our tests on five undoped semimetals at 300 K, it had the wrong sign in two, and missed the measured coefficients by 8 to 79 μV/K, while it gave another, Fe₂VAl, a false gap of about 1 eV. In later tests with the DFT code on ScAs and WSi₂, whose bands overlap by over 1 eV, it had the right signs, and missed their small coefficients by up to 7 μV/K. Our only test on a doped crystal whose bands overlap by over 0.1 eV in r²SCAN was Cu₃SbSe₄, which is really a semiconductor, and there it missed measured coefficients by up to 370 μV/K. Our checks add no k-points between the lines that a note describes, so a value can occasionally be off by several times what they show, above all where many bands cross near an edge, as in a supercell."}, "notes": ["Each mass is that of one parabolic band with as many electrons and the same conductivity or Seebeck coefficient. Those are of the electrons alone, and count the undoped crystal's own among them.", "The values without an axis are for grains of all orientations side by side.", "While one sign of carrier conducts, the coefficient depends on how the relaxation time changes with energy, and not on its length. The second set of values has scattering in proportion to the density of states, which in doped crystals missed measurements by more, nearly always falling short, and sometimes had the wrong sign. Among undoped semimetals it had the measured sign in CoSi, NbP, NbAs, TaAs and ScAs, but on r²SCAN's bands not in Fe₂VAl.", "Doping only moves the Fermi level in the static crystal's bands, which is crude at 10²¹ per cm³. Phonon drag and polarons are left out, and whether the crystal can be so doped or so heated isn't calculated."], "caution": "Some of these results are doubtful; see the notes after them.", "values": {"net_doping_per_cm3": [1e+18, 1e+19, 1e+20, 1e+21], "seebeck_coefficient_microvolt_per_K": {"300 K": [1, 1, 0, -7], "600 K": [0, -1, -2, -13], "900 K": [0, -1, -2, -19]}, "seebeck_coefficient_with_scattering_by_density_of_states_microvolt_per_K": {"300 K": [10, 10, 10, 8], "600 K": [12, 12, 14, 18], "900 K": [13, 13, 15, 25]}, "seebeck_coefficient_by_axis_microvolt_per_K": {"a": {"300 K": [5, 5, 4, -4], "600 K": [7, 7, 6, -8], "900 K": [10, 10, 8, -12]}, "c": {"300 K": [-27, -27, -26, -18], "600 K": [-51, -51, -49, -35], "900 K": [-70, -70, -68, -51]}}, "conductivity_over_relaxation_time_1e18_per_ohm_m_s": {"300 K": [71, 71, 71, 76], "600 K": [72, 72, 72, 77], "900 K": [74, 74, 74, 79]}, "conductivity_over_relaxation_time_by_axis_1e18_per_ohm_m_s": {"a": {"300 K": [92, 92, 91, 91], "600 K": [94, 94, 93, 93], "900 K": [96, 96, 96, 96]}, "c": {"300 K": [28, 28, 30, 47], "600 K": [28, 28, 30, 46], "900 K": [28, 28, 30, 44]}}, "undoped_seebeck_coefficient_microvolt_per_K": {"300 K": 1, "600 K": 0, "900 K": 0}, "undoped_seebeck_coefficient_with_scattering_by_density_of_states_microvolt_per_K": {"300 K": 10, "600 K": 12, "900 K": 13}, "undoped_seebeck_coefficient_by_axis_microvolt_per_K": {"a": {"300 K": 5, "600 K": 7, "900 K": 10}, "c": {"300 K": -27, "600 K": -51, "900 K": -70}}, "undoped_conductivity_over_relaxation_time_1e18_per_ohm_m_s": {"300 K": 71, "600 K": 72, "900 K": 74}, "undoped_conductivity_over_relaxation_time_by_axis_1e18_per_ohm_m_s": {"a": {"300 K": 92, "600 K": 94, "900 K": 96}, "c": {"300 K": 28, "600 K": 28, "900 K": 28}}, "undoped_carriers_of_each_sign_per_cm3": {"300 K": 4.3e+20, "600 K": 4.6e+20, "900 K": 5.2e+20}, "fermi_level_above_the_conduction_band_bottom_eV": {"300 K": [0.28, 0.28, 0.3, 0.45], "600 K": [0.28, 0.28, 0.3, 0.45], "900 K": [0.27, 0.27, 0.29, 0.43]}, "conductivity_mass_in_electron_masses": {"300 K": [0.39, 0.39, 0.41, 0.55], "600 K": [0.42, 0.42, 0.43, 0.57], "900 K": [0.46, 0.46, 0.47, 0.61]}, "seebeck_mass_in_electron_masses": {"300 K": [0.66, 0.66, 0.68, 0.79], "600 K": [0.68, 0.68, 0.7, 0.82], "900 K": [0.73, 0.73, 0.75, 0.88]}, "highest_power_factor_over_relaxation_time_1e10_W_per_m_K2_s": {"300 K": 0.38, "600 K": 1.3, "900 K": 2.9}, "doping_at_that_power_factor_per_cm3": {"300 K": 1e+21, "600 K": 1e+21, "900 K": 1e+21}, "seebeck_coefficient_at_that_power_factor_microvolt_per_K": {"300 K": -7, "600 K": -13, "900 K": -19}, "overlap_of_these_bands_eV": 0.71}, "structure": {"cell": {"a": 4.351, "c": 9.844}, "sites": [["Ba", "2a", 0, 0, 0], ["Zn", "2c", "1/3", "2/3", 0.25], ["Si", "2d", "1/3", "2/3", 0.75]], "relaxed_in": "r²SCAN", "starting_structure": "a measured one from the Crystallography Open Database"}, "ground_state": {"method": "r²SCAN", "program": "dft", "energy_above_hull_meV_per_atom": 0, "magnetic_order": "none"}, "notes_on_the_results": {"notes": ["The bands are r²SCAN's, corrected by a fit to HSE06's own levels at 67 k-points. Near the edges the fit misses a point that is left out of it by about 18 meV, on average.", "The bands have an overlap of 0.71 eV, against an overlap of 0.78 eV in r²SCAN with spin–orbit coupling. A narrow gap or an overlap can change much with the method, and these results with it.", "Within 0.3 eV of their bottom, the conduction bands have minima at M (3 valleys). Valleys with a barrier of under 15 meV between them count as one. Where two bands cross, the interpolation can make the crossing look like a valley.", "The sums count the calculated bands' states within 1.2 eV of the band edges, with BoltzTraP2's limit on the Fermi function's argument (fd._FD_XMAX) set to 60. For the second set, our script finds the mean squared velocity at each energy in bins of 0.005 meV, on up to eight randomly shifted k-meshes.", "BoltzTraP2 interpolated the bands from 1,565 k-points that symmetry leaves distinct, and misses further points in and around the overlap by about 2 meV. The crystal's lattice planes lie up to 9.8 Å apart, so each k-point near a band edge was put on a line of 16 across the zone, at right angles to those planes. As a check, the sums were repeated with lines of half as many, and with a Fourier series that is smoother from one line to the next, and on a coarser mesh of the interpolated bands, each time with other random shifts. That changes the given tables of Seebeck coefficients and conductivities by 4% or less, with a coefficient's size taken as at least 86 μV/K and at most 500.", "If the real crystal has a gap, even HSE06 may leave it too narrow or closed, since the structure was relaxed without one, which can move the bonds that set it.", "The undoped crystal's own electrons and holes change the coefficient by 10 μV/K or more up to 10²¹ per cm³ at 300 K, up to 10²¹ at 600 K and up to 10²¹ at 900 K, and the second set's often at heavier doping and lower temperature too. Those values, of which some even have their sign reversed, hang on the overlap, and on giving electrons and holes the same relaxation time.", "The undoped values hang on the overlap, and the coefficient above all on the assumption that electrons and holes have the same relaxation time.", "The highest power factor is sought among the dopings of 10¹⁷ to 10²¹ per cm³ that give the coefficient the carriers' own sign, and leave the Fermi level within 0.5 eV of the overlap. At 300, 600 and 900 K it is still rising at one of those limits. At 300, 600 and 900 K its coefficient is under 100 μV/K in size, so the carriers' own conduction of heat would leave a poor thermoelectric."]}, "run_times": {"this_property": ["r²SCAN+SOC single point with band energies, 14 runs (6 atoms, 500 k-points): from 9 s (bands at 10 k-points) to 65 s (bands at 228 k-points) on 16 vCPUs, summing to 5.7 min.", "Gaussian-process model of a hybrid's correction to the bands, 5 runs: 2 s each on 4 vCPUs (AMD EPYC), summing to 10 s.", "HSE06+SOC single point with band energies, 4 runs (6 atoms, 75 k-points, light settings): from 4.7 min (bands at 13 k-points) to 6.9 min (bands at 18 k-points) on 16 vCPUs (AMD EPYC), summing to 22 min.", "BoltzTraP2, band interpolation and Boltzmann transport, 4 runs (6 atoms, 8 bands): from 37 s to 2.0 min (both of those: 1,565 irreducible k-points) on 4 vCPUs (AMD EPYC), summing to 5.3 min.", "BoltzTraP2, band interpolation and search for valleys (6 atoms, 8 bands, 659 irreducible k-points): 36 s on 4 vCPUs (AMD EPYC).", "Together these used 7.7 vCPU-hours."]}}